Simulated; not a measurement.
{"formula": "Gd(IO3)3", "space_group": "P2_1/c", "property": "magnetic ordering temperature, exchange couplings and magnons", "method": {"name": "r²SCAN fit to collinear orders' energies, with a classical Monte Carlo", "program": "The DFT code and UppASD 6.0.2", "known_error": "Our tests had too few crystals with such spins to give its error."}, "notes": ["These values belong to the calculated collinear order, which may well not be the real one, and another order would have others.", "The couplings are from the energies of collinear orders, with the relaxed crystal held. 14 runs were made, in cells of up to 104 atoms. The k-meshes have 8 to 18 points.", "The values leave out spin–orbit coupling.", "The remaining notes are on the crystal's structure and ground state.", "The gap in r²SCAN is typically 20 to 30% too narrow, by our tests.", "r²SCAN can choose the wrong magnetic order, or give one to a crystal that really has none."], "caution": "The crystal's structure or ground state is in some doubt; see the notes after the results.", "values": {"curie_temperature_K": null}, "structure": {"cell": {"a": 7.159, "b": 8.58, "c": 13.452, "beta": 99.55}, "sites": [["Gd", "4e", 0.1724, 0.2432, 0.1447], ["I", "4e", 0.167, 0.7058, 0.1114], ["I", "4e", 0.2684, 0.0225, 0.89], ["I", "4e", 0.3293, 0.5437, 0.8573], ["O", "4e", 0.0218, 0.5251, 0.3879], ["O", "4e", 0.0298, 0.1684, 0.4884], ["O", "4e", 0.1495, 0.6932, 0.8243], ["O", "4e", 0.1548, 0.5269, 0.182], ["O", "4e", 0.2291, 0.2093, 0.825], ["O", "4e", 0.3215, 0.08, 0.0204], ["O", "4e", 0.3387, 0.0297, 0.2318], ["O", "4e", 0.3637, 0.6641, 0.047], ["O", "4e", 0.4711, 0.1717, 0.6363]], "relaxed_in": "r²SCAN", "starting_structure": "a measured one from the Crystallography Open Database"}, "ground_state": {"method": "r²SCAN", "program": "dft", "energy_above_hull_meV_per_atom": 5, "magnetic_order": "ferromagnetic", "kind_of_order_is_decided_in_this_method": false}, "notes_on_the_results": {"notes": ["They are fitted to E = −Σ J e·e over pairs of unit vectors, so a positive J favours parallel spins. There are 7 couplings, out to 7.8 Å, which take in those of longer bonds. The fit misses the energies by 0.00 meV per spin, where those energies span 0.03 meV per spin. The spins are Gd 7.0 μB, by the orders' net moments.", "No coupling reaches 0.01 meV, so its spins are as good as free, and there are no values.", "The remaining notes are on the crystal's structure and ground state.", "The crystal lies 5 meV per atom above another structure of this formula, one from the Materials Project in space group P2_1/c too but with its atoms arranged differently.", "The magnetic order is undecided, since the lowest states are too close to rank with confidence."]}, "run_times": {"this_property": ["r²SCAN single point, 14 runs (spin-polarised): from 28 s (52 atoms, 18 k-points) to 73 s (104 atoms, 9 k-points) on 16 vCPUs, summing to 10 min."]}}